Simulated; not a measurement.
{"formula": "VMo2S4", "space_group": "C2/c", "property": "band gap and magnetic moments under pressure", "method": {"name": "r²SCAN, from cells of slightly less and more volume with the shape and atoms relaxed, at 0 K", "program": "dft", "known_error": "In our tests of r²SCAN on nine mostly stiff crystals without moments, the gap's dE/d ln V was on average 1.0 eV from the measured one and its dE/dP 7 meV per GPa, though a soft crystal's error per GPa can be many times that, and those tests say nothing of a magnet's slopes."}, "notes": ["The remaining notes are on the crystal's structure and ground state.", "r²SCAN can choose the wrong magnetic order, or give one to a crystal that really has none."], "caution": "The crystal's structure or ground state is in some doubt; see the notes after the results.", "structure": {"cell": {"a": 11.954, "b": 6.509, "c": 13.091, "beta": 114.19}, "sites": [["V", "8f", 0.243, 0.1246, 0.2489], ["Mo", "8f", 0.0899, 0.1494, 0.9933], ["Mo", "8f", 0.0972, 0.4001, 0.4945], ["S", "8f", 0.0155, 0.1283, 0.1338], ["S", "8f", 0.0349, 0.3795, 0.6458], ["S", "8f", 0.2349, 0.1326, 0.8872], ["S", "8f", 0.2461, 0.3793, 0.3937]], "relaxed_in": "r²SCAN", "starting_structure": "a calculated one from the Open Quantum Materials Database"}, "values": {"gap_slope_with_pressure_meV_per_GPa": -37.9, "gap_slope_with_log_volume_eV": 3.78, "least_direct_gap_slope_with_log_volume_eV": 3.7, "log_moment_slope_with_log_volume": 0.81, "hydrostatic_bulk_modulus_GPa": 99.8}, "ground_state": {"method": "r²SCAN", "program": "dft", "energy_above_hull_meV_per_atom": 8, "band_gap_eV": 0.31, "magnetic_order": "antiferromagnetic"}, "notes_on_the_results": {"notes": ["With 1% less and more volume (steps of 0.01 in ln V), and the shape and atoms relaxed, in the same magnetic order, the pressure changes by +1.02 and −0.97 GPa, which is a bulk modulus of 99.8 GPa. Each 1% of volume changes a by 0.26%, b by 0.29% and c by 0.45%, and the angles too.", "The r²SCAN gap changes by −38 meV when squeezed and by +38 meV when stretched, so dE/d ln V is 3.78 eV and dE/dP is −37.9 meV per GPa.", "The least direct gap changes by −37 meV when squeezed and by +37 meV when stretched, so its dE/d ln V is 3.70 eV and its dE/dP is −37.1 meV per GPa.", "The integral of the spin density's size, which is 0.45 μB per atom, changes by −0.80% when squeezed and by +0.82% when stretched, so d ln m/d ln V is 0.81.", "The remaining notes are on the crystal's structure and ground state.", "Without a U, the gap in r²SCAN of a compound with moments on an open d shell can be several times too narrow."]}, "run_times": {"this_property": ["r²SCAN relaxation in a fixed cell, 7 runs (56 atoms, 50 k-points, spin-polarised): from 97 s (3 steps) to 9.2 min (6 steps) on 16 vCPUs, summing to 27 min.", "r²SCAN single point with band energies, 3 runs (56 atoms, 50 k-points, bands at 33 k-points, spin-polarised): 55 s to 2.2 min each on 16 vCPUs, summing to 4.3 min.", "Together these used 8.4 vCPU-hours."]}}